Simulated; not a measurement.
{"formula": "LuFe4Cm3O12", "space_group": "Pm", "property": "magnetic ground state among collinear orders", "method": {"name": "r²SCAN+U (U = 2.5 eV on Fe)", "program": "dft", "known_error": "On oxides and halides with a U in our tests, it told rightly whether a magnet has a net moment or is an antiferromagnet in 158 of 184, missed measured ordered moments by 0.3 μB on average, and gave an order to 10 of 11 that really have none."}, "notes": ["The moments are spins alone, and a site's is that within a sphere whose radius is about 0.4 of its atom's shortest bond.", "A label such as Fe1 counts that element's sites, in the structure's order.", "The values with spin–orbit coupling rest on a further run, with no atom moved and the spins started along c. All the others leave it out.", "Nearly all the compounds of Cm from which the hull is built are copies of like elements' compounds, so a missing competing phase is likelier than usual.", "The fillings of the 5f orbitals in these states weren't compared, so some of the difference between them may not be a coupling of the spins.", "In our tests on oxides, the gap in r²SCAN with a U missed measured ones by 0.5 eV on average, and was about as often too wide as too narrow.", "With spin–orbit coupling a gap in r²SCAN+U is usually too narrow, so it needn't be nearer the real one than the gap without."], "caution": "Some of these results are doubtful; see the notes after them.", "structure": {"cell": {"a": 5.364, "b": 7.722, "c": 5.619, "beta": 90.13}, "sites": [["Lu", "1a", 0.0025, 0, -0.0044], ["Fe", "2c", 0.0245, 0.2471, 0.4291], ["Fe", "2c", 0.5214, 0.2461, 0.9282], ["Cm", "1a", 0.5378, 0, 0.4882], ["Cm", "1b", 0.038, 0.5, 0.8711], ["Cm", "1b", 0.5062, 0.5, 0.3663], ["O", "1a", 0.1199, 0, 0.382], ["O", "1a", 0.3998, 0, 0.8975], ["O", "1b", 0.6172, 0.5, 0.9528], ["O", "1b", 0.9271, 0.5, 0.4583], ["O", "2c", 0.2244, 0.3001, 0.1307], ["O", "2c", 0.328, 0.2981, 0.6261], ["O", "2c", 0.7287, 0.1943, 0.2203], ["O", "2c", 0.831, 0.1893, 0.7351]], "relaxed_in": "r²SCAN+U (U = 2.5 eV on Fe)", "starting_structure": "a guess, made by putting other elements into another crystal's structure, with its cell estimated from like compounds, by learned potentials and a fit to DFT's volumes"}, "values": {"magnetic_order": "ferrimagnetic", "kind_of_order_is_decided_in_this_method": true, "net_moment_μB_per_formula_unit": 7.0, "magnetisation_T": 0.35, "site_moments_μB": {"Fe1": [3.92, -3.92], "Fe2": [3.93, -3.93], "Cm1": 6.37, "Cm2": 6.35, "Cm3": -6.36}, "with_spin_orbit": {"sizes_of_spin_moments_μB": {"Fe": 3.92, "Cm": 6.18}, "net_spin_moment_μB_per_formula_unit": 6.83}, "without_it_on_the_same_k_points": {"sizes_of_spin_moments_μB": {"Fe": 3.92, "Cm": 6.36}, "net_spin_moment_μB_per_formula_unit": 7.0}, "list_of_orders": [{"order": "the ground state's order (spins opposed in half of the Cm1–Fe2 pairs at 3.13 Å, half of the Cm3–Fe2 pairs at 3.16 Å, all of the Cm2–Cm3 pairs at 3.76 Å, all of the Fe2–Fe2 pairs at 3.81 Å, all of the Fe1–Fe1 pairs at 3.83 Å, all of the Fe1–Fe2 pairs at 3.90 Å and all of the Cm1–Cm3 pairs at 3.94 Å)", "energy_meV_per_magnetic_atom": -144}, {"order": "spins opposed in half of the Cm1–Fe2 pairs at 3.13 Å, half of the Cm3–Fe2 pairs at 3.16 Å, all of the Cm2–Cm3 pairs at 3.76 Å, all of the Fe2–Fe2 pairs at 3.81 Å, all of the Fe1–Fe1 pairs at 3.83 Å, all of the Fe1–Fe2 pairs at 3.90 Å and none of the Cm1–Cm3 pairs at 3.94 Å", "energy_meV_per_magnetic_atom": -142}, {"order": "spins opposed in half of the Cm1–Fe2 pairs at 3.13 Å, half of the Cm3–Fe2 pairs at 3.16 Å, none of the Cm2–Cm3 pairs at 3.76 Å, all of the Fe2–Fe2 pairs at 3.81 Å, all of the Fe1–Fe1 pairs at 3.83 Å, all of the Fe1–Fe2 pairs at 3.90 Å and all of the Cm1–Cm3 pairs at 3.94 Å", "energy_meV_per_magnetic_atom": -142}, {"order": "Cm opposed to Fe (spins opposed in all of the Cm1–Fe2 pairs at 3.13 Å, all of the Cm3–Fe2 pairs at 3.16 Å, none of the Cm2–Cm3 pairs at 3.76 Å, none of the Fe2–Fe2 pairs at 3.81 Å, none of the Fe1–Fe1 pairs at 3.83 Å, none of the Fe1–Fe2 pairs at 3.90 Å and none of the Cm1–Cm3 pairs at 3.94 Å)", "energy_meV_per_magnetic_atom": -48}, {"order": "parallel spins", "energy_meV_per_magnetic_atom": 0}]}, "ground_state": {"method": "r²SCAN+U", "program": "dft", "energy_above_hull_meV_per_atom": 9}, "notes_on_the_results": {"notes": ["By their coarse meshes of k-points, the list's energies can be several meV off.", "Spins are opposed in half of the Cm1–Fe2 pairs at 3.12 Å and in half of the Cm3–Fe2 pairs at 3.15 Å. The pairs that O bridges at over 140° are Fe–O–Fe at 3.80 to 3.92 Å (141 to 150°), all opposed; and Cm–O–Cm at 5.17 Å (154 to 157°), all parallel.", "This is the lowest state found from 56 collinear starts. The list's distances and energies, per Fe or Cm atom, are from rougher runs with fewer k-points, on the structure relaxed from parallel spins. With the two compared states relaxed and with the full k-points, this state lies 147 meV per Fe or Cm atom below parallel spins. The list leaves out further states, from −140 up."]}}